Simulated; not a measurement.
{"material": "amorphous Ge₈Se₆₀Te₃₂", "nominal_atomic_percent": {"Ge": 8.0, "Se": 60.0, "Te": 32.0}, "how_its_cells_were_made": "A learned potential (a NEP) cooled 6 melts of about 100 atoms (starting temperature 1200 K) at 0.7 K/ps, under 0.3 GPa, and another, PET-MAD, annealed them. VASP, in r²SCAN+rVV10 without spin, then relaxed each glass's atoms and volume at 0 K. The melts were cooled under a load, which was chosen to bring six trial glasses near their measured densities. So fast a quench leaves more disorder than a real glass has, and the composition may really crystallise or unmix.", "cell": "Number 1 of 5. One cell's values scatter about the glass's.", "atoms_in_the_cell": {"Ge": 8, "Se": 60, "Te": 32}, "structure": {"method": "A learned potential's quench, last relaxed in r²SCAN+rVV10 by our DFT code.", "cubic_cell_side_angstrom": 14.787, "positions_angstrom": {"Ge": [[7.11, 8.03, 9.6], [6.92, 10.15, 4.08], [10.07, 2.88, 10.86], [13.52, 14.52, 9.41], [7.48, 5.01, 11.35], [10.12, 14.68, 8.95], [12.87, 3.33, 13.02], [6.69, 8.49, 0.96]], "Se": [[7.27, 2.37, 5.13], [4.28, 3.21, 0.26], [4.03, 3.26, 10.37], [12.99, 6.97, 6.57], [12.02, 1.03, 8.11], [7.68, 10.36, 9.51], [8.6, 7.11, 0.32], [5.53, 5.56, 12.62], [2.3, 12.3, 10.3], [13.04, 9.13, 7.56], [11.58, 1.63, 14.07], [5.76, 10.71, 6.08], [0.8, 4.72, 1.36], [12.45, 7.57, 4.36], [10.46, 13.47, 5.42], [14.68, 8.52, 1.27], [8.87, 3.71, 12.73], [6.12, 11.76, 2.51], [9.16, 5.79, 2.2], [14.59, 10.59, 4.48], [6.08, 4.7, 14.77], [0.41, 2.8, 12.99], [6.47, 0.21, 10.82], [1.28, 1.39, 4.43], [6.63, 0.56, 1.64], [4.94, 5.37, 5.01], [0.8, 0.72, 8.94], [1.75, 6.98, 12.02], [10.5, 12.39, 9.16], [6.98, 13.62, 7.5], [2.65, 10.82, 12.99], [5.05, 7.85, 10.84], [2.54, 13.69, 1.66], [6.74, 0.47, 13.18], [3.16, 14.64, 14.37], [4.61, 13.76, 4.71], [11.71, 11.1, 1.5], [9.31, 3.78, 8.79], [11.88, 8.8, 9.58], [12.96, 14.39, 11.75], [13.29, 12.22, 8.68], [3.65, 10.35, 0.35], [12.8, 3.76, 3.89], [3.86, 9.09, 9.23], [8.76, 6.97, 10.93], [14.02, 3.84, 6.01], [12.31, 5.17, 14.41], [1.59, 7.01, 6.38], [10.3, 0.98, 2.74], [0.48, 11.49, 13.61], [2.87, 3.59, 8.32], [0.44, 8.45, 3.64], [6.27, 8.02, 3.26], [9.27, 10.08, 4.15], [6.99, 3.75, 9.38], [7.13, 7.31, 7.37], [8.35, 0.76, 7.61], [9.83, 0.55, 11.21], [4.49, 8.17, 14.75], [12.31, 3.68, 10.76]], "Te": [[0.38, 2.3, 0.69], [12.96, 13.78, 4.8], [4.93, 2.96, 6.01], [7.36, 10.87, 12.03], [9.83, 11.28, 6.49], [1.57, 4.64, 5.39], [12.37, 14.38, 2.17], [3.41, 0.83, 3.29], [3.54, 9.58, 5.54], [8.42, 13.89, 2.84], [10.91, 3.44, 1.03], [2.03, 12.03, 4.42], [12.13, 8.61, 1.16], [5.36, 13.31, 13.96], [0.42, 14.07, 12.97], [7.74, 10.88, 0.65], [7.29, 2.83, 2.65], [4.02, 0.66, 10.49], [4.7, 11.48, 9.66], [1.08, 11.69, 8.14], [13.55, 9.74, 11.29], [3.19, 4.46, 2.21], [0.54, 4.23, 9.21], [1.26, 14.13, 6.61], [10.5, 4.09, 4.83], [9.82, 9.95, 12.95], [9.9, 6.88, 4.58], [1.24, 6.87, 9.49], [14.24, 7.62, 12.89], [4.46, 7.0, 6.95], [11.35, 12.05, 13.92], [4.56, 14.51, 7.25]]}}, "density": {"method": "The volume that VASP's r²SCAN+rVV10 gave after the learned potential's quench.", "known_error": "It was about 4% under the measured density in 32 chalcogenide glasses and films.", "g_per_cm3": 4.83}, "thermal_conductivity": {"method": "Calculated by the harmonic theory of Allen and Feldman, in r²SCAN+rVV10 without spin, by our plane-wave PAW DFT code. That relaxed the cell's atoms again at its volume, to 0.003 eV/Å, and found its force constants by perturbation theory, at 300 eV and Γ. They were interpolated to 4×4×4 wavevectors, with the long-ranged forces of the Born charges. A mode's diffusivity sums its couplings to the others by the heat flux, and we gave that sum's delta function a Gaussian's standard deviation of 0.32 meV, which is four spacings of the lower half of the modes. The modes have Bose–Einstein statistics, and the structure is frozen at every temperature. Anharmonicity, the long free paths of sound waves, any electrons' heat and a film's interfaces are left out.", "known_error": "It usually reads low, and it failed its check on changes. For about 35 chalcogenide glasses and films at room temperature, it gave a median of about 0.75 of the measured value, and 0.6 to 1.15 for eight in ten. Most bulk selenides read about 0.7, as did Ge₂Sb₂Te₅, the best-measured film, while one laboratory's films and two Te-rich glasses mostly read high. It followed the changes among bulk Ge–Ga–Se glasses, but among like tellurides it did worse than assuming none. Other temperatures are unchecked, and many such glasses soften or crystallise below 600 K.", "at_300_k_w_per_m_k": 0.143, "along_x_y_and_z_at_300_k_w_per_m_k": [0.143, 0.133, 0.153], "by_temperature_w_per_m_k": {"100 K": 0.134, "150 K": 0.139, "200 K": 0.142, "250 K": 0.143, "300 K": 0.143, "400 K": 0.144, "500 K": 0.144, "600 K": 0.144}}, "dielectric_response": {"method": "Perturbation theory in r²SCAN+rVV10 by our DFT code, on one shifted k-point, with the ions' part from the harmonic modes at Γ. One soft mode can dominate that part in a cell.", "known_error": "These weren't checked against measurements, and defect levels in a quenched cell's gap can inflate them. In 99 chalcogenide cells the electronic constant was a median 6% above that of a method in VASP, and the static one 9%. In this cell, the program warned that the k-points may be too few for this response.", "electronic_dielectric_constant": 10.9, "static_dielectric_constant": 19.9, "mean_born_charges_e": {"Ge": 2.64, "Se": -0.81, "Te": 0.86}}, "notes_on_the_results": {"remarks": ["One melt gave no relaxation. The relaxation stalled."]}, "run_times": ["r²SCAN+rVV10 relaxation, perturbation theory with a field and Allen–Feldman sums in our DFT code (100 atoms): 3,184 s on 16 vCPUs (AMD EPYC)."]}